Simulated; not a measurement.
{"formula": "CaAuP", "space_group": "Pnma", "property": "relaxed structure and formation energy", "method": {"name": "r²SCAN", "program": "dft", "known_error": "On compounds other than oxides and halides in our tests, it missed measured formation enthalpies by 0.06 eV per atom and volumes by 1.6% on average. Its competing phases and elements may have used any of our builds. Put on one zero, their energies agreed within 0.13 meV per atom in nine of ten, but about one magnetic run in fifty ended in another state."}, "notes": ["DFT took every step of the relaxation. No distortion of lower symmetry was looked for, except any that an order of spins or orbitals brings, so the crystal may be unstable against one.", "The values with spin–orbit coupling rest on a further run, with no atom moved. All the others leave it out.", "The hull is built from a list of measured and predicted phases of these elements, in the same method. Most of those were relaxed by a learned potential and then loosely by DFT, which in a few left the potential's cell as it was.", "In our tests the cohesive energies of 22 transition metals missed by 0.4 eV per atom on average, and a compound carries its elements' errors in proportion.", "The formation energy is relative to fcc Ca, fcc Au and black P (measured enthalpies usually start from red P or else from white P, which lies higher)."], "caution": "Some of these results are doubtful; see the notes after them.", "structure": {"cell": {"a": 7.733, "b": 5.695, "c": 6.249}, "sites": [["Ca", "4c", 0.1701, 0.25, 0.1316], ["Au", "4c", 0.0225, 0.25, 0.676], ["P", "4c", 0.3089, 0.25, 0.5508]], "relaxed_in": "r²SCAN", "before_relaxation": {"source": "a calculated one from the Alexandria database", "space_group": "Pnma", "cell": {"a": 7.747, "b": 5.687, "c": 6.334}, "sites": [["Ca", "4c", 0.1705, 0.25, 0.1344], ["Au", "4c", 0.0233, 0.25, 0.677], ["P", "4c", 0.3104, 0.25, 0.5478]]}}, "values": {"formation_energy_eV_per_atom": -0.91, "energy_above_hull_meV_per_atom": 104, "cohesive_energy_eV_per_atom": 3.87, "band_gap_eV": 0.84, "gap_is_direct": false, "least_direct_gap_eV": 0.85, "density_g_per_cm3": 6.47, "volume_Å3_per_atom": 22.93, "magnetic_order": "none", "formation_energy_with_spin_orbit_eV_per_atom": -0.91, "band_gap_with_spin_orbit_eV": 0.77, "least_direct_gap_with_spin_orbit_eV": 0.78, "dimensions_of_bonding": 3, "is_polar": false, "nearest_neighbours_Å": {"Au–P": 2.35, "Ca–P": 2.83}, "neighbours": {"Ca": "4 P (1 at 2.83, 2 at 2.90 and 1 at 3.02 Å) [CaP₄, with angles of 89, 98, 134 and 159°]", "Au": "2 P at 2.35 and 2.38 Å (153° apart)", "P": "2 Au at 2.35 and 2.38 Å (115° apart) and 4 Ca (1 at 2.83, 2 at 2.90 and 1 at 3.02 Å) [PAu₂Ca₄ octahedron, angles 68 to 115°]"}, "shortest_distances_of_other_pairs_Å": {"Ca–Au": 3.07, "Au–Au": 3.61}, "lowest_mixture_of_other_formulas": [{"formula": "Ca3Au4P2", "space_group": "C2/m", "share_of_atoms": 0.706, "formation_energy_eV_per_atom": -0.915, "structure_is_from": "Alexandria"}, {"formula": "Ca5P8", "space_group": "C2/m", "share_of_atoms": 0.255, "formation_energy_eV_per_atom": -1.081, "structure_is_from": "the Materials Project"}, {"formula": "AuP", "space_group": "Imma", "share_of_atoms": 0.039, "formation_energy_eV_per_atom": -0.157, "structure_is_from": "Alexandria"}], "energy_above_that_mixture_meV_per_atom": 18}, "measured": ["Measured on CaPAu (P63/mmc): volume 20.47 Å³/atom (diffraction)."], "notes_on_the_results": {"notes": ["Through its 4 P, Ca shares edges with 2 Ca, and corners with 8 Ca (Ca–P–Ca 90 to 159°). That count leaves out Au.", "Started from a learned potential's guess instead, DFT relaxes the crystal into another form, which isn't clearly lower.", "The crystal lies 104 meV per atom above another structure of this formula, a measured one (COD 1510061) in space group P6_3/mmc. That structure has a formation energy of −1.014 eV per atom and 20.8 Å³ per atom, and is listed with 6 atoms in its primitive cell. On its own mesh of k-points, that structure's gap is zero in r²SCAN.", "No moments survive from a start with parallel spins.", "The band gap is indirect, from Γ to a point near k = (0, 0, 0.22). At their nearest, the two edges' k-points lie 0.22 Å⁻¹ apart. The least direct gap lies at a point near k = (0, 0, 0.22). Here k is in the reciprocal axes of the conventional cell.", "At its size, the gap in r²SCAN is typically 20 to 40% too narrow, by our tests, and can be under half the real one."]}, "run_times": {"relaxation_and_ground_state": ["The learned potential PET-MAD, first guess at the structure, which DFT may not use (12 atoms): 15 s on 4 vCPUs (AMD EPYC).", "r²SCAN single point, 8 runs (12 atoms): from 5 s (48 k-points, light settings) to 13 s (36 k-points, spin-polarised) on 4 vCPUs, summing to 70 s.", "r²SCAN relaxation, 4 runs (12 atoms): from 5 s (72 k-points, 5 steps) to 7 s (72 k-points, 6 steps) on 16 vCPUs, summing to 23 s.", "r²SCAN relaxation, 3 runs (12 atoms): from 5 s (36 k-points, 2 steps) to 8 s (36 k-points, 4 steps) on 4 vCPUs (AMD EPYC), summing to 19 s.", "r²SCAN single point with band energies (12 atoms, 96 k-points, bands at 115 k-points): 8 s on 16 vCPUs (AMD EPYC).", "r²SCAN single point with band energies, 2 runs (12 atoms, 96 k-points): 7 s (bands at 7 k-points) and 9 s (bands at 29 k-points) on 4 vCPUs (AMD EPYC).", "r²SCAN+SOC single point with band energies (12 atoms, 48 k-points, bands at 14 k-points): 14 s on 16 vCPUs (Intel Xeon).", "Together these used 20 vCPU-minutes."]}}